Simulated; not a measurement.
{"formula": "Cs6U5O12(AsO4)4", "space_group": "P-1", "property": "refractive index and optical absorption", "method": {"name": "r²SCAN by independent particles, moved to HSE06's gap, without excitons, local fields, phonons or spin–orbit coupling", "program": "dft", "known_error": "In our tests on 54 crystals with direct gaps over 1.2 eV, it missed the refractive index measured below the gap by 3% on average, while Abbe numbers were about a quarter too high, and absorption near the edge was often only half the measured."}, "notes": ["The onsets share the error of HSE06's gap.", "Coordinates of k are in the reciprocal axes of the conventional cell.", "The remaining notes are on the crystal's structure and ground state.", "Where empty 5f levels set the gap, that in r²SCAN can be far narrower than a hybrid functional's, and we haven't tested it against measurement.", "With spin–orbit coupling a gap in r²SCAN is usually too narrow, so it needn't be nearer the real one than the gap without."], "caution": "Some of these results are doubtful; see the notes after them.", "values": {"refractive_index_at_long_wavelengths": 1.76, "electronic_permittivity": 3.1, "refractive_index_at_589_nm": 1.79, "refractive_index_at_589_nm_by_polarisation": {"at 30° from b": 1.76, "at 44° from c": 1.78, "at 23° from a": 1.83}, "birefringence_at_long_wavelengths": 0.081, "birefringence_at_589_nm": 0.069, "abbe_number": 33, "onset_of_direct_absorption_at_1_per_μm_eV": 4.23, "onset_above_band_gap_eV": 0.05, "onset_of_direct_absorption_at_10_per_μm_eV": 4.68, "direct_absorption_at_589_nm_per_μm": 0, "efficiency_of_an_ideal_solar_cell_0.5_μm_thick_by_direct_absorption_percent": 0.0}, "structure": {"cell": {"a": 7.831, "b": 9.364, "c": 11.99, "alpha": 75.54, "beta": 73.59, "gamma": 86.7}, "sites": [["Cs", "2i", 0.3787, 0.2989, 0.0297], ["Cs", "2i", 0.4358, 0.3747, 0.3718], ["Cs", "2i", 0.4925, 0.1233, 0.7336], ["U", "1a", 0, 0, 0], ["U", "2i", 0.0116, 0.6239, 0.2216], ["U", "2i", 0.0493, 0.0161, 0.6557], ["As", "2i", 0.105, 0.6888, 0.5069], ["As", "2i", 0.1358, 0.6769, 0.8845], ["O", "2i", 0.0151, 0.4332, 0.1317], ["O", "2i", 0.0235, 0.7225, 0.3838], ["O", "2i", 0.0259, 0.7427, 0.0083], ["O", "2i", 0.0363, 0.424, 0.3763], ["O", "2i", 0.04, 0.1179, 0.8116], ["O", "2i", 0.0755, 0.8675, 0.5215], ["O", "2i", 0.1688, 0.8329, 0.7701], ["O", "2i", 0.1737, 0.0562, 0.265], ["O", "2i", 0.228, 0.391, 0.7327], ["O", "2i", 0.2385, 0.0153, 0.9814], ["O", "2i", 0.2524, 0.6339, 0.1765], ["O", "2i", 0.2724, 0.0844, 0.5733], ["O", "2i", 0.315, 0.6406, 0.4766], ["O", "2i", 0.3292, 0.6023, 0.891]], "relaxed_in": "r²SCAN", "starting_structure": "a measured one from the Crystallography Open Database"}, "ground_state": {"method": "r²SCAN", "program": "dft", "energy_above_hull_meV_per_atom": 0, "magnetic_order": "none"}, "notes_on_the_results": {"notes": ["Every transition is moved up by 1.79 eV, which makes the least direct gap 4.20 eV, as in HSE06. That is also its band gap, to within 0.02 eV.", "The transition across r²SCAN's least direct gap, at the zone-boundary point k = (0, 0.5, 0), is forbidden or nearly so: its Kane energy 2|p|²/m is under 0.01 eV. No transition at that point up to 3.0 eV higher has a mean Kane energy of 1 eV.", "Some polarisation reaches 1 per μm at 4.21 eV, and at 4.63 eV all of them do, a spread of 0.42 eV. The first polarisation lies at 20° from b and the last nearly perpendicular to the bc plane, 86° apart.", "Up to 11 eV, the mean ε₂, smoothed by 0.1 eV, has peaks of 1.7 at 5.0 eV and 3.2 at 9.2 eV.", "With an empty 5f shell, the real absorption can begin far under HSE06's gap. UO₃'s begins about 1 eV under it (Wei et al., Chem. Sci. 16, 6744, 2025), and uranyl salts absorb from 2.5 eV (Skrodzki et al., Sci. Rep. 8, 11629, 2018), though our HSE06 gives UO₂F₂ a gap of 5.0 eV. If p, d or f levels of uranium form a band edge, spin–orbit coupling mixes them, which can brighten a weak or forbidden transition, though not one that parity forbids, and can shrink the spread between polarisations. r²SCAN misplaces the f levels of uranium, so the transitions from or to them are unreliable.", "Spin–orbit coupling, which is left out, narrows the least direct gap by 0.36 eV, and may move the onsets by as much.", "A uranyl group also absorbs light from about 2.5 eV (Skrodzki et al., 2018, Sci. Rep. 8, 11629), by an excitation within the group, which a band gap leaves out.", "The remaining notes are on the crystal's structure and ground state.", "The ground state's band edges weren't searched for again with spin–orbit coupling, so its gap with that may be too wide."]}, "run_times": {"this_property": ["HSE06 single point with band energies (43 atoms, 12 k-points, bands at 6 k-points): 13 min on 32 vCPUs (Intel Xeon).", "r²SCAN single point with independent-particle optics (43 atoms, 24 k-points, 12-point k-mesh for the optics, 395 bands, k·p interpolation between the k-points): 79 s on 16 vCPUs (AMD EPYC).", "r²SCAN single point with independent-particle optics (43 atoms, 24 k-points, 1 k-point for the optics, 127 empty bands): 50 s on 16 vCPUs (AMD EPYC).", "Together these used 7.4 vCPU-hours."]}}